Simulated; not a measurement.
{"property": "core-level binding energies and their shifts (XPS)", "surface": "AlN(0001), with OH on three in four of the top Al atoms and H₂O on the rest", "species": "AlCl3 (aluminium trichloride), adsorbed whole. Its Al is bonded to 3 O of the surface. It accepts 3 hydrogen bonds. Within the slab 1 O–H bond opened and 1 O–H bond formed.", "structure_from": "r²SCAN+rVV10 in our DFT code relaxed it, after a search with a learned potential. It's the lowest structure found in which the adsorbate stays whole, and its reactions, which may lead lower, weren't searched for. In that functional it lies at -2.94 eV from the clean slab and the free adsorbate.", "series": ["Core levels after adsorption of the methylaluminium chlorides on AlN(0001), with OH on three in four of the top Al atoms and H₂O on the rest, changing the number of Cl", "Core levels after adsorption of compounds of Al on AlN(0001), with OH on three in four of the top Al atoms and H₂O on the rest, changing the ligands", "Core levels after adsorption of AlCl3 on hydroxylated (0001) faces of semiconductors, changing the compound", "Core levels after adsorption of AlCl3 on AlN(0001), changing how the surface is ended"], "slab": "The slab was cut from the bulk crystal, with 4 bilayers, and H on three in four of the back's N atoms, which fills its bands. The lowest 2 bilayers and those H are held. The top's arrangement is the lowest in DFT of several that annealing with the learned potential PET-MAD-S proposed. Here its cell has 48 N, 49 Al, 24 H, 12 O and 3 Cl in all, on 1.00 nm², which makes 1.00 of the added species per nm². The slab is undoped, so the field of the crystal's spontaneous polarisation isn't screened by carriers. Its lowest empty level lies at its back, which narrows its gap and can take an adsorbate's electron. The clean face is metastable, as a rearranged form of a slab of 132 atoms lies about 2.1 eV lower in r²SCAN+rVV10.", "definition": "A binding energy is the energy that takes one electron out of that atom's core shell, with the other electrons relaxed and the nuclei held, as in the main line of an X-ray photoelectron spectrum (XPS). It counts from the clean face's vacuum level, with the substrate's own lines held where they are on the clean face, as spectra are aligned in practice. A measured spectrum counts from the sample's Fermi level, and so lies several eV lower, so it's the distances between the lines here, the substrate's included, that compare with one. A shift is this line less the other, so that a positive one is a higher binding energy. Its initial-state part is the change in the depth of the shell's Kohn–Sham level without a hole, and its final-state part is the rest, which is negative where the hole is better screened. Satellites, multiplets and vibrations are left out.", "method": "Plane-wave PAW DFT in VASP 6.6.1, in r²SCAN, HSE06 and PBEsol, all on that one structure, with a cutoff of 450 eV, real-space projectors, Gaussian smearing of 0.05 eV, the Γ point, and the Coulomb kernel cut off across the vacuum. The PAW files are N_GW, Al_GW, H, O and Cl_GW. Each energy is the difference of two self-consistent total energies, with and without the hole (ΔSCF). The hole is spherical and has no spin, and the rest of the core is frozen. The runs have no spin. The electron leaves the slab. Our own classical correction turns the thin slab, with a hole in every cell, into a thick solid with one hole. It treats the hole as a charge in a layered dielectric (after Komsa and Pasquarello, Phys. Rev. Lett. 110, 095505, 2013), whose permittivity is the slab's own answer to a field in r²SCAN. With a hole the bands' fillings are held, with few or no empty bands, so VASP's warnings of too few bands and of their order are expected. The energy is minimised until a step gains under 3 meV, or for at most 16 steps (twice, if those still gain over 30), in PBEsol from the ground state's orbitals, and then in each other functional from the last one's. That aims at the state which grows out of the ground state, though where the hole pulls an empty level down, electrons can drift into it. Charges are Bader's, from critic2, and count the hole's own. They're only a rough guide to a shift, since a hole makes its atom's basin swell, and the border between two atoms of one element moves easily. So a species' gain of Bader electrons overstates what the hole draws from the slab, most of all where its atom is bonded to the surface. A bond here is a distance within about 0.4 Å of the sum of two covalent radii.", "scale": "The calculation gives only differences, so each functional is made to match one measured line of each element, which no shift depends on: Al 2p3/2 at 72.7 eV from the Fermi level in aluminium (as given by Preobrajenski et al., 2021), with HSE06 made to match r²SCAN on AlCl3 gas instead; Cl 2p3/2 at 207.39 eV in HCl gas (as given by Beach, 1985); O 1s at 539.9 eV in H2O gas (as given by Ozaki et al., 2016); N 1s at 405.52 eV in NH3 gas (as given by Jana and Herbert, 2023). ", "known_errors": "Our lab check was on OH, water and small molecules on oxides, half of them on TiO₂. r²SCAN missed 14 measured shifts between two lines of one element in one sample by 0.30 eV on average, or 11% of their mean size (HSE06 by 0.31 eV and PBEsol by 0.29 eV), and by 1.1 at most, and had the right sign in 14 of the 14 of 0.2 eV or more. It missed 4 distances between lines of unlike elements by 0.34 eV on average, or 0.16% (HSE06 by 0.26 eV and PBEsol by 0.53 eV), and by 0.5 at most. That met our own marks. It had no case like this one, with such a species on this sort of substrate, so these values' errors may be larger. The scale of Al is set in a metallic crystal, and carries over to other materials less well. On such scales r²SCAN's binding energies of gases were off from measurements by -0.1 to +0.1 eV for Sn, -1.2 to -0.3 eV for Ti, -1.1 to -0.3 eV for Cr, +0.3 to +0.4 eV for Fe and +0.2 to +0.9 eV for Co (at most 0.3%), and no other element was tested. A distance between such a line and another element's has that error too, and shifts between like compounds should be surer. On the molecules by which we chose the PAW files, r²SCAN's shifts differed on average from those of all-electron PySCF, whose whole core relaxes, by 0.15 eV for Al (6%; 6 molecules; 0.09 eV in the final-state part alone), 0.09 eV for Cl (3%; 7 molecules; 0.03 eV in the final-state part alone), 0.03 eV for O (2%; 8 molecules; 0.05 eV in the final-state part alone) and 0.04 eV for N (1%; 8 molecules; 0.02 eV in the final-state part alone). In tests on a few insulators and semiconductors, a line moved by 0.03 eV on average and 0.16 at most with the holes twice as far apart, at the same coverage (21 holes, in PBEsol); by 0.03 eV on average and 0.10 at most with a thicker slab (9 holes, in PBEsol); by 0.01 eV on average and 0.08 at most with a finer k-mesh (15 holes, in PBEsol); by 0.03 eV on average and 0.13 at most with a cutoff of 600 eV and exact projectors (9 holes, in r²SCAN). Between our thin slabs of one compound, the distance of the substrate's own lines from each other varies by up to about 0.4 eV (0.7 in SrTiO₃). No shift of a surface species from a free molecule was checked against measurements, and such a one also has the error of the face's vacuum level. The lines are for this coverage, and include the field of the species in the other cells. In three PBEsol tests outside metals, a quarter of the coverage moved a line by 0.14 to 0.37 eV, or 14 to 27% of the species' change to the vacuum level. A line also depends on its structure: bonds 0.02 Å shorter moved one molecule's Hf 4f by 0.22 eV.", "substrate": {"about": "Its own lines are of a hole on one atom near the clean slab's middle, which is only 5 Å under its outermost atoms, moved by their initial-state shifts to the mean of that element's atoms there.", "doubt": "This polar slab has a field of its own, which tilted the inner levels by about 0.38 eV a bilayer in a PBEsol test of one ending. That lowers the top's lines against the substrate's own by roughly 0.55 eV, which isn't taken out, and can be most of a shift.", "binding_energy_eV": {"Al 2p3/2": {"r²SCAN": 78.52, "HSE06": 78.49, "PBEsol": 78.33}, "N 1s": {"r²SCAN": 401.79, "HSE06": 401.89, "PBEsol": 401.9}}, "standard_deviation_of_those_atoms'_levels_in_r²SCAN_eV": {"Al": 0.2, "N": 0.04}, "electronic_permittivity_in_the_slab's_middle_in_r²SCAN": 4.3, "change_of_the_vacuum_level_from_the_clean_face's_in_r²SCAN_eV": 1.86}, "lines": [{"line": "Al 2p3/2", "atom": "Al1", "which_is": "Al in AlCl3, bonded to 3 Cl, and to 3 O of the surface", "atoms_like_it_with_itself": 1, "bond_lengths_ang": {"Cl": [2.26, 2.3, 2.3], "surface O": [1.95, 1.96, 1.98]}, "height_over_the_clean_face's_outermost_heavy_atom_ang": 1.1, "binding_energy_eV": {"r²SCAN": 79.34, "HSE06": 79.27, "PBEsol": 79.02}, "shifts": [{"from": "the substrate's own line", "eV": {"r²SCAN": 0.81, "HSE06": 0.78, "PBEsol": 0.69}, "initial-state_part_in_r²SCAN_eV": 0.34, "final-state_part_in_r²SCAN_eV": 0.47}, {"from": "free AlCl3's Al bonded to 3 Cl", "eV": {"r²SCAN": -3.3, "HSE06": -3.36, "PBEsol": -3.38}, "initial-state_part_in_r²SCAN_eV": -2.09, "final-state_part_in_r²SCAN_eV": -1.21}], "in_r²SCAN": {"bader_charge_without_and_with_the_hole_e": [2.48, 2.72], "species'_gain_of_bader_electrons_with_the_hole": 0.28, "correction_for_the_hole's_images_already_included_eV": 3.61}}, {"line": "Cl 2p3/2", "atom": "Cl2", "which_is": "Cl in AlCl3, bonded to Al", "atoms_like_it_with_itself": 3, "bond_lengths_ang": {"Al": [2.3]}, "hydrogen_bonds": ["accepted from O, 1.89 Å from the H"], "height_over_the_clean_face's_outermost_heavy_atom_ang": 2.3, "binding_energy_eV": {"r²SCAN": 202.63, "HSE06": 202.59, "PBEsol": 202.7}, "shifts": [{"from": "free AlCl3's Cl bonded to Al", "eV": {"r²SCAN": -3.8, "HSE06": -3.84, "PBEsol": -3.75}, "initial-state_part_in_r²SCAN_eV": -2.54, "final-state_part_in_r²SCAN_eV": -1.26}], "in_r²SCAN": {"bader_charge_without_and_with_the_hole_e": [-0.77, 0.02], "species'_gain_of_bader_electrons_with_the_hole": 0.16, "range_of_the_like_atoms'_initial-state_shifts_from_this_one_eV": [-0.18, 0.03], "correction_for_the_hole's_images_already_included_eV": 3.72}}, {"line": "O 1s", "atom": "O3", "which_is": "surface O bonded to H and Al, and to Al of the species", "atoms_like_it_with_itself": 3, "bond_lengths_ang": {"H": [0.97], "Al": [1.77], "species Al": [1.96]}, "height_over_the_clean_face's_outermost_heavy_atom_ang": 0.0, "binding_energy_eV": {"r²SCAN": 536.94, "HSE06": 536.89, "PBEsol": 536.86}, "in_r²SCAN": {"bader_charge_without_and_with_the_hole_e": [-1.51, -1.0], "range_of_the_like_atoms'_initial-state_shifts_from_this_one_eV": [-0.08, 0.01], "correction_for_the_hole's_images_already_included_eV": 3.4}}, {"line": "O 1s", "atom": "O4", "which_is": "surface O bonded to 2 H and Al", "atoms_like_it_with_itself": 1, "bond_lengths_ang": {"H": [1.02, 1.02], "Al": [1.81]}, "hydrogen_bonds": ["donated to Cl, 1.89 Å from the H", "donated to O, 1.58 Å from the H"], "height_over_the_clean_face's_outermost_heavy_atom_ang": 0.0, "binding_energy_eV": {"r²SCAN": 537.8, "HSE06": 537.77, "PBEsol": 537.66}, "in_r²SCAN": {"bader_charge_without_and_with_the_hole_e": [-1.47, -0.89], "correction_for_the_hole's_images_already_included_eV": 3.4}}, {"line": "O 1s", "atom": "O5", "which_is": "surface O bonded to H and Al", "atoms_like_it_with_itself": 1, "bond_lengths_ang": {"H": [0.96], "Al": [1.75]}, "hydrogen_bonds": ["accepted from O, 1.58 Å from the H"], "height_over_the_clean_face's_outermost_heavy_atom_ang": 0.0, "binding_energy_eV": {"r²SCAN": 536.38, "HSE06": 536.32, "PBEsol": 536.35}, "in_r²SCAN": {"bader_charge_without_and_with_the_hole_e": [-1.44, -0.84], "correction_for_the_hole's_images_already_included_eV": 3.35}}], "agreement_of_the_functionals": {"shifts_whose_sign_they_agree_on": 3, "shifts_whose_sign_they_disagree_on": 0, "their_mean_span": "0.10 eV, or 4% of the shifts' mean size"}, "clean_face's_top_atoms'_binding_energies_in_r²SCAN_eV": ["O bonded to H and Al, 0.0 Å deep: 536.32", "Al bonded to O and 3 N, 1.8 Å deep: 78.31", "O bonded to 2 H and Al, 0.0 Å deep: 538.47"], "structure": {"about": "In Å, with z along the outward normal. The atoms with lines are numbered, and the rest of the species and the slab's nearest atoms follow.", "cell_ang": [[10.752, 0.0, 0.0], [-5.376, 9.311, 0.0], [0.0, 0.0, 24.0]], "atoms": ["Al1 0.00 0.00 0.00", "Cl2 1.10 1.66 1.16", "O3 1.57 -0.03 -1.18", "O4 1.71 3.32 -1.15", "O5 1.70 5.86 -1.17", "Cl -1.90 0.11 1.22", "Cl 0.96 -1.72 1.18", "H 1.84 6.56 -0.53", "H 2.33 0.23 -0.64", "H 1.50 2.71 -0.36", "H 1.67 4.30 -0.90", "Al 1.76 6.15 -2.90", "Al 1.77 -0.06 -2.94", "Al 1.76 3.05 -2.94", "O -0.78 1.34 -1.18", "H 1.52 -2.67 -0.43", "O -0.81 -1.40 -1.16", "H -3.27 -0.08 -0.44", "H -1.53 1.72 -0.70", "H -0.94 -2.17 -0.59", "N 0.86 4.60 -3.53", "H 4.45 3.89 -0.63", "H 4.24 -3.62 -0.91", "N 0.88 1.49 -3.53", "H 4.96 -1.53 -0.61", "N 0.87 -1.61 -3.53", "O 1.53 -3.36 -1.17", "N 3.57 6.15 -3.49", "N 3.55 3.04 -3.50", "N 3.57 -0.07 -3.49", "O 4.25 -4.60 -1.16"]}, "run_times": ["the ground state of a slab in VASP, in PBEsol and then r²SCAN and then HSE06, with its answer to a field (136 atoms): 1,189 s on 16 vCPUs (Intel Xeon).", "a core hole of a slab in VASP, in PBEsol and then r²SCAN and then HSE06, 5 runs (136 atoms): 358 to 539 s each on 16 vCPUs (AMD EPYC, Intel Xeon)."]}